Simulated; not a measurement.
{"material": "amorphous Sn₄₅Ga₃₇In₁₈ oxide", "family": "amorphous oxide semiconductors", "design": {"base": "Sn", "second": "In", "second_percent": 18, "third": "Ga", "third_percent": 37, "fourth": null, "fourth_percent": 0}, "nominal_atomic_percent": {"Ga": 13.58, "In": 6.61, "O": 63.3, "Sn": 16.51}, "method": "One cell of this glass, which learned potentials quenched from the melt and DFT then relaxed. One cell's values scatter about the glass's. Springs kept the hot anions from pairing. So fast a quench leaves more disorder than a real glass has, and the composition may really crystallise or unmix. VASP then calculated the cells in r²SCAN+rVV10 at one k-point, without spin. A cell counts as relaxed if no force is over 0.15 eV/Å. A learned potential proposes how the ions follow a strain or a field, and directions in which it slides are pinned. That can leave one cell's modulus a fifth too high. The moduli are Voigt's averages, an upper bound. Neighbours are counted within 1.32 times the cation's usual distance to its three nearest anions, and their means are over the cations. The mean bond length averages each kind of bond's median. The formation energy is from the elements' crystals and molecules, whose runs had their own cutoff and k-meshes, with no correction. The electrons' responses are plain r²SCAN's. ε∞ is from our DFT code, by perturbation theory on a 3×3×3 mesh, with the cells as VASP had relaxed them. The ions' part of κ is VASP's, with Born charges from a finite field at one k-point. The spectrum is VASP's, of independent electrons on a 3×3×3 mesh, with the empty bands raised by HSE06's shift. Tauc's line is fitted where α is 30,000 to 200,000 per cm, and no gap is given where it ends well below the cells' lowest transitions. The index is at 633 nm, from our DFT code's ε∞, with that spectrum's dispersion.", "check_against_measurements": {"summary": "Against measurements on dense films and bulk glasses of oxides and oxynitrides, this method's mean error, and its root-mean-square error in a change, were: density 1% low and 5% (45 cases); Young's modulus 18% low and 21% (29 cases); index 1% high and 3% (34 cases); dielectric constant κ 3% low and 37% (76 cases); Tauc gap 13% low and 23% (31 cases, and 1 with no value). Over amorphous materials of all sorts, they were 1% high and 2% for 50 bond lengths, and 1% high and 13% for 53 coordination numbers. No formation energy or thermal conductivity was compared. Those cases had ε∞ from VASP's finite field at one k-point, so the index and κ with our DFT code's ε∞ haven't been compared with measurements.", "properties": {"density": {"bar": "met", "least_change_taken_as_resolved": "12%"}, "Young's modulus": {"bar": "missed, with an error in a change of 21% (23% among films), against a bar of 11% and 64% for predicting no change", "least_change_taken_as_resolved": "26%"}, "refractive index": {"bar": "missed, with an error in a change of 4.1% among films, against a bar of 3.5% and 19% for predicting no change", "least_change_taken_as_resolved": "7%"}, "dielectric constant κ": {"bar": "missed, with an error in a change of 37% (45% among films), against a bar of 15% and 90% for predicting no change", "least_change_taken_as_resolved": "57%"}, "mean bond length": {"bar": "missed, with an error in a change of 2.7% among films, against a bar of 2% and 22% for predicting no change", "least_change_taken_as_resolved": "4%"}, "mean coordination number": {"bar": "missed, with an error in a change of 13% (15% among films), against a bar of 10% and 69% for predicting no change", "least_change_taken_as_resolved": "17%"}}}, "atoms_in_the_cell": {"Ga": 13, "In": 7, "O": 62, "Sn": 16}, "density_g_per_cm3": 6.152, "mean_coordination": 5.361, "mean_bond_length_angstrom": 2.023, "formation_energy_ev_per_atom": -1.849, "static_dielectric_constant": 14.001, "refractive_index": 2.06, "electronic_dielectric_constant": 4.059, "hse06_gap_between_levels_at_gamma_ev": 2.749, "failures": ["It gave no elastic constants. They came out unstable, which this method's noise can cause."], "structure_from_the_learned_potential": {"cubic_cell_side_angstrom": 10.763, "positions_angstrom": {"Ga": [[7.106, 8.754, 5.561], [1.761, 3.407, 2.579], [10.074, 7.003, 0.678], [10.206, 2.366, 8.154], [8.742, 4.919, 9.18], [8.936, 0.076, 7.015], [6.238, 0.747, 5.918], [8.575, 3.08, 5.867], [6.884, 8.272, 2.521], [1.931, 7.168, 5.847], [4.886, 5.654, 2.424], [7.257, 5.139, 0.963], [3.323, 1.495, 6.026]], "In": [[4.662, 4.69, 5.485], [7.882, 8.038, 9.037], [4.452, 0.751, 8.931], [4.11, 9.574, 4.597], [6.582, 0.469, 0.847], [9.296, 0.416, 2.43], [1.019, 4.204, 10.323]], "O": [[10.028, 3.645, 9.422], [6.869, 7.431, 6.853], [0.656, 6.374, 10.217], [8.667, 5.864, 0.055], [0.274, 3.875, 1.502], [7.809, 10.493, 5.631], [8.92, 9.74, 8.434], [0.844, 4.35, 3.943], [1.585, 3.989, 8.02], [0.309, 0.159, 1.038], [2.978, 9.753, 2.678], [2.311, 10.555, 5.52], [7.961, 3.81, 2.156], [3.667, 9.101, 8.73], [3.687, 0.018, 0.113], [1.821, 2.377, 5.444], [10.661, 0.146, 6.371], [5.398, 2.159, 1.537], [6.002, 10.464, 9.769], [7.974, 4.36, 7.214], [5.865, 7.7, 9.367], [6.647, 6.507, 2.177], [5.429, 4.897, 0.809], [6.032, 8.713, 4.091], [1.061, 9.42, 9.503], [3.35, 6.561, 8.279], [8.616, 0.563, 0.404], [6.975, 2.442, 5.156], [5.861, 9.269, 1.37], [1.383, 8.231, 7.311], [3.743, 7.844, 5.807], [9.716, 6.314, 2.525], [1.87, 1.577, 3.011], [9.862, 2.093, 3.794], [5.955, 1.515, 7.579], [7.265, 0.879, 2.815], [3.007, 4.757, 10.23], [8.519, 1.812, 7.472], [7.257, 3.995, 9.801], [4.023, 3.123, 6.656], [0.199, 6.01, 6.162], [3.865, 6.957, 3.106], [8.851, 7.807, 5.144], [1.287, 7.692, 4.162], [8.749, 4.685, 4.793], [3.356, 4.247, 2.277], [2.756, 5.42, 5.82], [0.506, 8.143, 1.682], [0.193, 0.883, 8.87], [5.608, 4.44, 3.744], [5.505, 9.701, 6.541], [5.342, 5.041, 7.515], [3.107, 7.823, 0.344], [4.708, 0.917, 4.86], [9.203, 8.459, 10.639], [8.564, 8.997, 2.581], [10.605, 10.134, 3.706], [9.061, 6.497, 8.237], [10.331, 3.102, 6.458], [4.654, 2.907, 9.364], [2.811, 0.915, 7.772], [2.348, 2.376, 0.534]], "Sn": [[9.774, 4.322, 3.049], [1.405, 10.256, 7.591], [6.388, 3.363, 8.159], [2.354, 7.877, 2.316], [4.865, 7.93, 7.505], [4.713, 8.973, 10.542], [1.981, 7.635, 9.316], [10.135, 8.133, 3.516], [6.554, 2.698, 3.171], [4.102, 3.407, 0.556], [1.136, 4.216, 5.975], [2.222, 0.478, 1.363], [10.041, 10.277, 10.166], [8.926, 6.133, 6.268], [0.707, 0.912, 4.611], [3.482, 4.492, 8.275]]}}, "structure_relaxed_by_dft": {"cubic_cell_side_angstrom": 10.749, "positions_angstrom": {"Ga": [[7.108, 8.744, 5.547], [1.749, 3.411, 2.61], [10.067, 6.99, 0.683], [10.202, 2.37, 8.151], [8.742, 4.937, 9.157], [8.927, 0.088, 7.02], [6.241, 0.744, 5.907], [8.582, 3.079, 5.837], [6.88, 8.237, 2.524], [1.906, 7.16, 5.844], [4.886, 5.641, 2.421], [7.241, 5.096, 0.933], [3.332, 1.504, 6.014]], "In": [[4.672, 4.743, 5.494], [7.87, 8.042, 9.08], [4.458, 0.742, 8.92], [4.095, 9.557, 4.579], [6.561, 0.445, 0.849], [9.272, 0.424, 2.438], [1.023, 4.184, 10.324]], "O": [[10.021, 3.656, 9.416], [6.85, 7.35, 6.776], [0.649, 6.352, 10.201], [8.644, 5.881, 0.05], [0.263, 3.86, 1.507], [7.819, 10.489, 5.613], [8.912, 9.719, 8.43], [0.819, 4.368, 3.947], [1.59, 3.976, 8.004], [0.303, 0.17, 1.049], [2.968, 9.738, 2.667], [2.32, 10.54, 5.519], [7.941, 3.783, 2.157], [3.652, 9.08, 8.699], [3.69, 0.002, 0.113], [1.837, 2.397, 5.413], [10.659, 0.156, 6.373], [5.379, 2.156, 1.533], [6.008, 10.416, 9.744], [7.99, 4.37, 7.215], [5.852, 7.662, 9.334], [6.664, 6.461, 2.198], [5.406, 4.901, 0.782], [6.014, 8.703, 4.082], [1.068, 9.41, 9.515], [3.33, 6.538, 8.246], [8.595, 0.573, 0.4], [6.968, 2.446, 5.154], [5.865, 9.217, 1.346], [1.344, 8.224, 7.304], [3.73, 7.834, 5.794], [9.718, 6.314, 2.521], [1.866, 1.572, 3.006], [9.826, 2.105, 3.816], [5.942, 1.508, 7.569], [7.238, 0.857, 2.822], [3.002, 4.76, 10.215], [8.496, 1.83, 7.485], [7.258, 3.989, 9.801], [4.034, 3.143, 6.635], [0.179, 6.006, 6.168], [3.873, 6.962, 3.102], [8.859, 7.818, 5.135], [1.289, 7.687, 4.15], [8.725, 4.706, 4.784], [3.335, 4.256, 2.27], [2.744, 5.421, 5.782], [0.514, 8.147, 1.67], [0.192, 0.88, 8.871], [5.579, 4.413, 3.744], [5.526, 9.671, 6.55], [5.358, 5.038, 7.528], [3.1, 7.792, 0.338], [4.714, 0.913, 4.836], [9.198, 8.463, 10.653], [8.553, 8.995, 2.585], [10.597, 10.133, 3.708], [9.052, 6.536, 8.228], [10.333, 3.082, 6.444], [4.66, 2.903, 9.355], [2.809, 0.936, 7.773], [2.342, 2.362, 0.506]], "Sn": [[9.743, 4.326, 3.042], [1.419, 10.247, 7.595], [6.407, 3.349, 8.15], [2.354, 7.861, 2.307], [4.862, 7.899, 7.479], [4.7, 8.939, 10.514], [1.964, 7.612, 9.295], [10.131, 8.138, 3.511], [6.528, 2.678, 3.174], [4.088, 3.405, 0.553], [1.133, 4.223, 5.971], [2.219, 0.479, 1.354], [10.03, 10.27, 10.166], [8.883, 6.149, 6.266], [0.705, 0.922, 4.618], [3.49, 4.472, 8.27]]}}, "run_times": ["r²SCAN response to a field in our DFT code, 4 runs (98 to 101 atoms): 27 to 34 s each on one H100."]}